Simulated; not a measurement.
{"formula": "CsH3P2O6", "space_group": "P-1", "property": "phonon spectrum", "method": {"name": "harmonic phonons by finite displacements in r²SCAN", "program": "The DFT code for the forces and phonopy 4.13 for the interpolation, with our own scripts for the force constants and sums", "known_error": "In our tests of r²SCAN on insulators without moments, the highest optical frequency at Γ, without any longitudinal shift, was typically 1.3% from the measured one (91 crystals) and the entropy at 298 K 1.2% (62), with nine in ten within about 6 and 4%, but one soft polar mode was 30% too low."}, "notes": ["The force constants are from frozen waves at 8 distinct wavevectors, on a superlattice that is at least 14 Å across.", "The LO–TO splitting is from Born charges and ε∞ found by perturbation theory with r²SCAN.", "The optical frequencies at Γ are without the shift of the longitudinal modes.", "The sums over the modes are given whether or not the crystal survives to each temperature, and leave out anharmonicity and thermal expansion.", "An instability between the calculated wavevectors could be missed, as could a weak one to a uniform strain.", "The Debye temperature is that of a Debye spectrum with the same mean frequency, and can lie far from the usual one, which rests on the sound waves.", "Wavevectors q are in the reciprocal axes of the conventional cell.", "The remaining notes are on the crystal's structure and ground state.", "The gap in r²SCAN is typically 20 to 30% too narrow, by our tests."], "caution": "Some of these results are doubtful; see the notes after them.", "structure": {"cell": {"a": 7.468, "b": 7.588, "c": 7.822, "alpha": 88.66, "beta": 64.75, "gamma": 61.62}, "sites": [["Cs", "2i", 0.0403, 0.3026, 0.2704], ["H", "2i", 0.0901, 0.7945, 0.2584], ["H", "2i", 0.3841, 0.2107, 0.8257], ["H", "2i", 0.4585, 0.7097, 0.6775], ["P", "2i", 0.3482, 0.0323, 0.6356], ["P", "2i", 0.4552, 0.5712, 0.1435], ["O", "2i", 0.1384, 0.2105, 0.6382], ["O", "2i", 0.2398, 0.7944, 0.1977], ["O", "2i", 0.3446, 0.41, 0.876], ["O", "2i", 0.3353, 0.8346, 0.6458], ["O", "2i", 0.3828, 0.4503, 0.2873], ["O", "2i", 0.4002, 0.0672, 0.8009]], "relaxed_in": "r²SCAN", "starting_structure": "a calculated one from the Materials Project"}, "values": {"has_imaginary_modes": false, "highest_frequency_cm-1": 2920, "optical_frequencies_at_gamma_cm-1": [44, 52, 56, 60, 60, 64, 70, 73, 78, 96, 108, 136, 145, 145, 156, 157, 166, 206, 229, 241, 258, 262, 278, 285, 290, 327, 361, 375, 405, 410, 433, 449, 474, 491, 515, 524, 530, 636, 646, 874, 880, 889, 919, 935, 977, 986, 1005, 1015, 1048, 1075, 1082, 1084, 1091, 1124, 1128, 1168, 1173, 1278, 1279, 1297, 1299, 1345, 1347, 1786, 1819, 2164, 2233, 2837, 2876], "highest_longitudinal_frequency_at_gamma_cm-1": 2918, "frequencies_at_zone_boundary_cm-1": {"q = (0, 0, 1/2)": [23, 33, 38, 42, 54, 55, 60, 61, 65, 68, 75, 79, 100, 102, 132, 141, 147, 155, 162, 165, 208, 209, 258, 258, 264, 273, 289, 313, 332, 347, 385, 398, 419, 434, 493, 498, 498, 499, 528, 529, 638, 642, 881, 883, 901, 917, 943, 971, 997, 1001, 1027, 1046, 1075, 1082, 1088, 1090, 1132, 1136, 1171, 1172, 1278, 1278, 1299, 1301, 1345, 1347, 1807, 1813, 2208, 2211, 2866, 2867], "q = (1/2, 1/2, 0)": [37, 42, 44, 52, 54, 56, 62, 66, 72, 73, 77, 91, 94, 95, 127, 132, 152, 156, 164, 190, 203, 231, 242, 258, 264, 269, 296, 297, 324, 329, 414, 418, 431, 441, 456, 467, 487, 512, 533, 535, 639, 643, 875, 880, 889, 910, 941, 971, 995, 1020, 1057, 1060, 1074, 1076, 1081, 1093, 1120, 1145, 1176, 1184, 1279, 1284, 1300, 1301, 1352, 1353, 1818, 1832, 2215, 2243, 2867, 2893], "q = (0, 1/2, 0)": [37, 42, 44, 46, 48, 53, 58, 67, 73, 74, 86, 92, 96, 102, 133, 150, 156, 159, 174, 177, 214, 219, 248, 250, 264, 268, 290, 292, 330, 343, 406, 413, 424, 434, 456, 471, 501, 503, 539, 549, 639, 642, 874, 880, 890, 911, 940, 983, 998, 1022, 1060, 1065, 1078, 1080, 1094, 1096, 1110, 1113, 1178, 1185, 1290, 1293, 1301, 1302, 1350, 1351, 1855, 1873, 2238, 2245, 2863, 2865], "q = (1/2, 0, 1/2)": [39, 43, 47, 48, 50, 54, 58, 62, 71, 73, 85, 88, 96, 106, 137, 140, 146, 153, 163, 168, 202, 232, 247, 251, 260, 273, 292, 311, 351, 353, 389, 405, 414, 443, 465, 469, 491, 496, 522, 533, 639, 639, 879, 882, 887, 911, 943, 973, 1000, 1006, 1046, 1057, 1082, 1086, 1091, 1096, 1120, 1127, 1167, 1185, 1287, 1290, 1301, 1306, 1347, 1347, 1828, 1867, 2220, 2233, 2865, 2877], "q = (1/2, 1/2, 1/2)": [39, 42, 42, 47, 51, 51, 59, 59, 62, 72, 84, 91, 94, 104, 128, 129, 148, 156, 166, 196, 208, 228, 242, 260, 260, 268, 279, 305, 323, 357, 391, 427, 427, 440, 459, 472, 490, 495, 536, 537, 636, 646, 874, 882, 892, 912, 936, 978, 982, 1017, 1063, 1063, 1075, 1079, 1085, 1096, 1119, 1127, 1176, 1179, 1280, 1280, 1301, 1305, 1350, 1353, 1780, 1886, 2169, 2288, 2839, 2892], "q = (1/2, 0, 0)": [40, 42, 46, 46, 51, 52, 58, 62, 66, 68, 84, 92, 95, 114, 132, 142, 146, 151, 162, 175, 203, 235, 245, 257, 266, 277, 280, 283, 353, 368, 385, 400, 416, 435, 459, 469, 486, 499, 527, 534, 637, 643, 877, 881, 890, 910, 941, 977, 995, 1008, 1030, 1061, 1079, 1082, 1094, 1103, 1117, 1130, 1175, 1176, 1289, 1291, 1298, 1304, 1345, 1348, 1825, 1838, 2170, 2273, 2835, 2916], "q = (0, 1/2, 1/2)": [41, 42, 46, 47, 50, 51, 53, 55, 64, 73, 86, 99, 100, 103, 133, 148, 150, 157, 166, 195, 209, 222, 247, 260, 261, 266, 279, 297, 334, 352, 389, 412, 424, 445, 452, 463, 497, 511, 536, 544, 636, 644, 872, 881, 888, 919, 944, 977, 992, 1020, 1066, 1068, 1077, 1080, 1093, 1101, 1102, 1112, 1175, 1184, 1288, 1292, 1299, 1309, 1351, 1351, 1793, 1948, 2174, 2238, 2836, 2887]}, "dispersion_cm-1": {"(ζ, 0, 0)": {"ζ = 0": [0, 0, 0, 44, 52, 56, 60, 64, 65, 73, 77, 82, 96, 108, 137, 145, 146, 156, 157, 166, 206, 237, 241, 258, 262, 278, 285, 304, 327, 361, 375, 405, 410, 449, 450, 478, 500, 515, 526, 530, 636, 645, 876, 882, 889, 921, 935, 977, 992, 1005, 1026, 1048, 1075, 1083, 1091, 1102, 1124, 1135, 1168, 1190, 1279, 1281, 1298, 1299, 1347, 1348, 1819, 1827, 2166, 2233, 2876, 2918], "ζ = 1/4*": [22, 24, 45, 49, 52, 55, 60, 65, 67, 72, 78, 85, 101, 104, 135, 141, 148, 154, 158, 170, 207, 222, 253, 258, 269, 277, 280, 293, 338, 365, 380, 403, 413, 439, 458, 474, 492, 508, 524, 534, 636, 644, 876, 881, 889, 913, 941, 977, 994, 1007, 1028, 1055, 1076, 1083, 1092, 1102, 1120, 1134, 1168, 1186, 1284, 1286, 1298, 1302, 1346, 1348, 1822, 1833, 2168, 2252, 2854, 2919], "ζ = 1/2": [40, 42, 46, 46, 51, 52, 58, 62, 66, 68, 84, 92, 95, 114, 132, 142, 146, 151, 162, 175, 203, 235, 245, 257, 266, 277, 280, 283, 353, 368, 385, 400, 416, 435, 459, 469, 486, 499, 527, 534, 637, 643, 877, 881, 890, 910, 941, 977, 995, 1008, 1030, 1061, 1079, 1082, 1094, 1103, 1117, 1130, 1175, 1176, 1289, 1291, 1298, 1304, 1345, 1348, 1825, 1838, 2170, 2273, 2835, 2916]}, "(0, ζ, 0)": {"ζ = 0": [0, 0, 0, 44, 52, 56, 60, 63, 67, 71, 73, 78, 96, 108, 136, 145, 149, 156, 159, 174, 216, 241, 249, 258, 262, 278, 285, 295, 327, 361, 395, 405, 410, 439, 449, 488, 495, 515, 530, 557, 636, 645, 875, 880, 889, 919, 935, 977, 1005, 1011, 1047, 1048, 1075, 1084, 1091, 1097, 1124, 1140, 1168, 1187, 1279, 1293, 1299, 1303, 1347, 1347, 1819, 1908, 2233, 2250, 2848, 2876], "ζ = 1/4*": [16, 25, 41, 46, 52, 53, 61, 66, 69, 72, 76, 83, 96, 104, 137, 146, 152, 159, 166, 177, 214, 227, 247, 259, 266, 273, 283, 297, 328, 348, 399, 412, 418, 439, 450, 479, 492, 513, 535, 553, 637, 644, 874, 880, 890, 915, 938, 980, 999, 1030, 1032, 1065, 1074, 1084, 1091, 1098, 1117, 1127, 1173, 1186, 1284, 1293, 1299, 1303, 1348, 1349, 1831, 1896, 2235, 2248, 2853, 2872], "ζ = 1/2": [37, 42, 44, 46, 48, 53, 58, 67, 73, 74, 86, 92, 96, 102, 133, 150, 156, 159, 174, 177, 214, 219, 248, 250, 264, 268, 290, 292, 330, 343, 406, 413, 424, 434, 456, 471, 501, 503, 539, 549, 639, 642, 874, 880, 890, 911, 940, 983, 998, 1022, 1060, 1065, 1078, 1080, 1094, 1096, 1110, 1113, 1178, 1185, 1290, 1293, 1301, 1302, 1350, 1351, 1855, 1873, 2238, 2245, 2863, 2865]}, "(0, 0, ζ)": {"ζ = 0": [0, 0, 0, 44, 52, 56, 60, 60, 67, 73, 76, 78, 96, 108, 136, 145, 145, 156, 158, 166, 207, 234, 241, 258, 262, 278, 285, 306, 327, 361, 375, 406, 410, 449, 473, 488, 503, 515, 526, 530, 636, 645, 876, 889, 898, 924, 935, 977, 992, 1005, 1025, 1048, 1075, 1084, 1085, 1091, 1124, 1142, 1168, 1173, 1278, 1279, 1299, 1301, 1345, 1347, 1797, 1819, 2187, 2233, 2859, 2876], "ζ = 1/4*": [11, 19, 36, 43, 48, 53, 60, 63, 67, 70, 76, 77, 97, 106, 133, 143, 147, 155, 159, 166, 206, 221, 250, 258, 266, 275, 286, 310, 328, 355, 380, 402, 414, 441, 483, 491, 500, 509, 527, 530, 636, 644, 878, 886, 900, 920, 940, 974, 995, 1003, 1026, 1047, 1075, 1083, 1086, 1091, 1127, 1140, 1169, 1172, 1278, 1279, 1299, 1301, 1345, 1347, 1801, 1817, 2194, 2226, 2861, 2873], "ζ = 1/2": [23, 33, 38, 42, 54, 55, 60, 61, 65, 68, 75, 79, 100, 102, 132, 141, 147, 155, 162, 165, 208, 209, 258, 258, 264, 273, 289, 313, 332, 347, 385, 398, 419, 434, 493, 498, 498, 499, 528, 529, 638, 642, 881, 883, 901, 917, 943, 971, 997, 1001, 1027, 1046, 1075, 1082, 1088, 1090, 1132, 1136, 1171, 1172, 1278, 1278, 1299, 1301, 1345, 1347, 1807, 1813, 2208, 2211, 2866, 2867]}}, "density_of_states": {"bin_width_cm-1": 200, "percent_of_modes": [28, 15, 13, 3, 10, 15, 8, 0, 0, 2, 1, 2, 0, 0, 3]}, "mean_frequency_cm-1": 705, "mean_frequency_by_element_cm-1": {"Cs": 51, "H": 1460, "P": 584, "O": 478}, "debye_temperature_of_the_mean_frequency_K": 1353, "widest_gap_cm-1": 525, "branch_groups": [{"branches": 14, "range_cm-1": [0, 114], "kinetic_energy_percent": {"Cs": 43, "O": 41, "P": 15}}, {"branches": 16, "range_cm-1": [124, 368], "kinetic_energy_percent": {"O": 84, "P": 14}}, {"branches": 10, "range_cm-1": [375, 559], "kinetic_energy_percent": {"O": 72, "P": 24}}, {"branches": 2, "range_cm-1": [635, 646], "kinetic_energy_percent": {"P": 54, "O": 45}}, {"branches": 3, "range_cm-1": [872, 901], "kinetic_energy_percent": {"H": 63, "O": 32}}, {"branches": 1, "range_cm-1": [910, 924], "kinetic_energy_percent": {"O": 83, "P": 14}}, {"branches": 1, "range_cm-1": [933, 945], "kinetic_energy_percent": {"O": 60, "P": 36}}, {"branches": 13, "range_cm-1": [970, 1194], "kinetic_energy_percent": {"O": 43, "H": 32, "P": 25}}, {"branches": 4, "range_cm-1": [1278, 1311], "kinetic_energy_percent": {"H": 92}}, {"branches": 2, "range_cm-1": [1345, 1355], "kinetic_energy_percent": {"H": 93}}, {"branches": 2, "range_cm-1": [1780, 1981], "kinetic_energy_percent": {"H": 84, "O": 12}}, {"branches": 2, "range_cm-1": [2164, 2309], "kinetic_energy_percent": {"H": 90}}, {"branches": 2, "range_cm-1": [2834, 2920], "kinetic_energy_percent": {"H": 93}}], "zero_point_energy_meV_per_atom": 131.2, "vibrational_free_energy_meV_per_atom": {"50 K": 131, "100 K": 128, "200 K": 117, "298 K": 101, "600 K": 25, "1000 K": -121}, "vibrational_entropy_J_per_K_mol_atoms": {"50 K": 3.1, "100 K": 7.0, "200 K": 13.3, "298 K": 18.3, "600 K": 29.7, "1000 K": 40.3}, "isochoric_heat_capacity_J_per_K_mol_atoms": {"50 K": 4.3, "100 K": 7.2, "200 K": 11.0, "298 K": 13.7, "600 K": 19.0, "1000 K": 22.0}, "isochoric_specific_heat_at_298_K_J_per_g_K": 0.56, "mean_on_site_force_constant_N_per_m": {"Cs": 25, "H": 152, "P": 932, "O": 380}, "rms_displacement_along_one_axis_at_298_K_Å": null, "rms_displacement_along_one_axis_at_0_K_Å": null, "rms_displacement_by_axis_at_298_K_Å": null}, "ground_state": {"method": "r²SCAN", "program": "dft", "energy_above_hull_meV_per_atom": 38, "magnetic_order": "none"}, "notes_on_the_results": {"notes": ["No mode is imaginary at the wavevectors that were calculated. Between them the interpolation dips to 13i cm⁻¹ in a few modes, which is probably its own error. Calculated directly at q = (0, 1/5, −1/5), where it gave 13i, the lowest mode is 19 cm⁻¹.", "The zone's boundary is listed only where a wave doubles the cell. The softest mode there has 51% of its kinetic energy on Cs, 34% on O and 14% on P.", "The displacements are unsettled and may be far off, and the sums at 50 to 200 K are less sure than the rest, since they rest on the longest waves, which the interpolation makes too soft.", "The dispersion's lines are in the reciprocal axes of the conventional cell, and run from Γ up to the wave that doubles the primitive cell. A point with * is interpolated, which is least sure for the lowest branches, and can make a real mode imaginary. At ζ = 0 the longitudinal modes have their shift for that direction. Here the interpolation may well make the lowest modes too soft."]}, "run_times": {"this_property": ["r²SCAN single point, 75 runs (24 atoms, 32 k-points): 16 to 26 s each on 4 vCPUs (AMD EPYC), summing to 27 min.", "r²SCAN single point, 296 runs: from 6 s (24 atoms, 45 k-points) to 41 s (120 atoms, 9 k-points) on 16 vCPUs, summing to 81 min.", "r²SCAN DFPT permittivity and Born charges with their ground state (24 atoms, 3×3×3 k-mesh, further k-points of its own for the field's response): 15 s on 16 vCPUs (AMD EPYC).", "phonopy, phonon spectrum and thermal properties from given force constants (24 atoms): 11 s on 4 vCPUs (AMD EPYC).", "phonopy, phonon density of states from given force constants (24 atoms): 4 s on 4 vCPUs (AMD EPYC).", "phonopy, phonon dispersion from given force constants (24 atoms): 2 s on 4 vCPUs (AMD EPYC).", "Together these used 23 vCPU-hours."]}}